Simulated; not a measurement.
{"material": "amorphous Sb₄₅Ge₁₈S₃₁Se₆", "nominal_atomic_percent": {"Ge": 18.0, "S": 31.0, "Sb": 45.0, "Se": 6.0}, "how_its_cells_were_made": "A learned potential (a NEP) cooled 6 melts of about 100 atoms (starting temperature 1200 K) at 0.7 K/ps, under 0.3 GPa, and another, PET-MAD, annealed them. VASP, in r²SCAN+rVV10 without spin, then relaxed each glass's atoms and volume at 0 K. The melts were cooled under a load, which was chosen to bring six trial glasses near their measured densities. So fast a quench leaves more disorder than a real glass has, and the composition may really crystallise or unmix.", "cell": "Number 5 of 6. One cell's values scatter about the glass's.", "atoms_in_the_cell": {"Ge": 18, "S": 30, "Sb": 44, "Se": 6}, "structure": {"method": "A learned potential's quench, last relaxed in r²SCAN+rVV10 by our DFT code.", "cubic_cell_side_angstrom": 14.112, "positions_angstrom": {"Ge": [[0.44, 4.57, 5.02], [5.78, 3.59, 3.81], [8.06, 8.34, 0.91], [0.47, 8.26, 10.76], [14.04, 0.13, 2.13], [4.37, 8.8, 2.42], [9.99, 7.99, 4.24], [8.34, 2.7, 11.98], [4.48, 0.31, 4.8], [2.0, 2.42, 7.41], [1.95, 9.28, 8.32], [5.32, 4.23, 11.82], [9.58, 5.57, 13.22], [1.93, 4.71, 11.35], [5.83, 9.33, 0.52], [0.39, 2.59, 1.97], [9.16, 6.48, 10.92], [7.76, 0.93, 6.31]], "S": [[0.3, 3.4, 10.64], [6.36, 11.5, 0.94], [13.23, 3.3, 3.73], [10.34, 11.76, 10.41], [10.87, 0.98, 0.85], [4.47, 9.79, 12.9], [5.75, 6.34, 12.85], [3.2, 3.65, 12.84], [0.34, 3.99, 7.16], [13.6, 6.59, 4.85], [3.15, 5.38, 9.62], [13.47, 3.35, 0.12], [11.48, 6.73, 13.55], [3.79, 12.88, 6.51], [3.76, 10.81, 3.24], [4.4, 2.35, 2.37], [14.02, 13.34, 0.07], [1.99, 13.53, 2.77], [0.79, 10.72, 7.07], [5.74, 2.13, 5.9], [0.53, 7.5, 8.66], [10.27, 3.48, 12.81], [11.38, 13.1, 7.34], [2.76, 13.4, 11.92], [12.49, 0.85, 11.48], [6.64, 3.03, 13.37], [2.58, 4.77, 4.42], [7.73, 2.6, 2.96], [2.23, 1.58, 5.29], [1.96, 9.95, 10.51]], "Sb": [[9.84, 2.07, 4.86], [0.43, 1.79, 12.57], [0.8, 0.37, 8.65], [8.2, 11.78, 13.46], [10.51, 11.27, 5.89], [7.17, 0.31, 2.37], [4.26, 8.27, 7.44], [11.73, 9.19, 2.63], [12.38, 6.48, 1.76], [3.12, 13.01, 9.44], [6.05, 7.78, 4.23], [7.9, 5.72, 1.19], [2.08, 7.59, 1.77], [4.23, 7.74, 11.54], [6.43, 11.65, 10.99], [5.2, 0.89, 9.53], [1.55, 7.97, 4.57], [2.72, 4.08, 2.02], [12.16, 12.95, 3.68], [12.33, 0.76, 5.8], [10.63, 4.29, 6.5], [4.32, 3.54, 8.36], [12.63, 11.23, 9.57], [9.95, 9.41, 13.53], [7.13, 5.82, 9.31], [9.79, 14.02, 9.56], [11.67, 13.52, 13.27], [6.09, 8.84, 9.57], [8.1, 5.71, 6.59], [0.65, 9.96, 0.95], [9.77, 7.96, 6.94], [9.78, 13.2, 1.95], [5.61, 10.19, 5.79], [2.85, 11.86, 1.18], [7.26, 13.07, 8.46], [12.46, 9.48, 7.18], [8.11, 9.55, 3.27], [10.9, 3.49, 9.26], [1.38, 13.38, 6.03], [8.06, 3.09, 9.39], [10.01, 5.51, 3.16], [0.0, 10.26, 3.76], [5.1, 13.97, 12.27], [8.07, 10.24, 7.43]], "Se": [[7.16, 13.24, 4.73], [8.87, 8.81, 11.2], [0.97, 6.65, 12.45], [11.23, 6.02, 9.79], [8.67, 0.35, 12.0], [12.56, 9.29, 11.37]]}}, "density": {"method": "The volume that VASP's r²SCAN+rVV10 gave after the learned potential's quench.", "known_error": "It was about 4% under the measured density in 32 chalcogenide glasses and films.", "g_per_cm3": 4.79}, "thermal_conductivity": {"method": "Calculated by the harmonic theory of Allen and Feldman, in r²SCAN+rVV10 without spin, by our plane-wave PAW DFT code. That relaxed the cell's atoms again at its volume, to 0.003 eV/Å, and found its force constants by perturbation theory, at 300 eV and Γ. They were interpolated to 4×4×4 wavevectors. The long-ranged forces of the Born charges are left out in this cell, and the levels there are smeared by 0.05 eV. A mode's diffusivity sums its couplings to the others by the heat flux, and we gave that sum's delta function a Gaussian's standard deviation of 0.45 meV, which is four spacings of the lower half of the modes. The modes have Bose–Einstein statistics, and the structure is frozen at every temperature. Anharmonicity, the long free paths of sound waves, any electrons' heat and a film's interfaces are left out.", "known_error": "It usually reads low, and it failed its check on changes. For about 35 chalcogenide glasses and films at room temperature, it gave a median of about 0.75 of the measured value, and 0.6 to 1.15 for eight in ten. Most bulk selenides read about 0.7, as did Ge₂Sb₂Te₅, the best-measured film, while one laboratory's films and two Te-rich glasses mostly read high. It followed the changes among bulk Ge–Ga–Se glasses, but among like tellurides it did worse than assuming none. Other temperatures are unchecked, and many such glasses soften or crystallise below 600 K.", "at_300_k_w_per_m_k": 0.157, "along_x_y_and_z_at_300_k_w_per_m_k": [0.174, 0.15, 0.147], "by_temperature_w_per_m_k": {"100 K": 0.141, "150 K": 0.15, "200 K": 0.154, "250 K": 0.156, "300 K": 0.157, "400 K": 0.158, "500 K": 0.159, "600 K": 0.159}, "notes_on_the_results": {"cautions": ["Its response to a field was very uneven, or off by over 10% by the program's estimate, so it was run again without the field."]}}, "run_times": ["r²SCAN+rVV10 relaxation, perturbation theory with a field and Allen–Feldman sums in our DFT code (98 atoms): 685 s on 16 vCPUs (AMD EPYC).", "r²SCAN+rVV10 relaxation, perturbation theory and Allen–Feldman sums in our DFT code (98 atoms): 623 s on 16 vCPUs (AMD EPYC)."]}